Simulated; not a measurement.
{"subject": "A step of wet etching: the Si–N bond of Si(OH)–NH at a corner of the cage Si₄(NH)₆, whose other corners bear H, attacked in water by water, with 3 further water molecules", "context": "The cluster is a free molecule that stands for one site of silicon nitride, with no lattice to hold it. The etchant is met in rinses and every aqueous bath. Clusters and etchants are crossed systematically, so this needn't be a workable etch, and one step's rate isn't a film's etch rate.", "cluster_smiles": "O[Si:1]12N[SiH]3N[SiH](N[SiH](N3)[NH:2]1)N2", "etchant_smiles": "[OH2:3]", "numbered_atoms": "1 is the centre, 2 leaves it, and 3 or an atom like it attacks. Protons on N, O, S and halogens are free to move, so the names are of the starting forms.", "total_charge": 0, "method": {"search": "A learned potential (OrbMol-v2), with a correction for the solvent that we fitted to DFT, searched at random for the complexes, intermediates and saddles, with protons passing directly or by way of the other molecules. It kept only paths on which the named etchant breaks the named bond, though a water may bind the centre too, and which leave the cluster's other bonds whole. So an attack by another of the molecules, on another bond or on a capping group may be faster. Most of that search ran on a quicker network that we taught to copy the potential, which then refined the lowest. All structures are closed shells, so no path by way of radicals, or of the solid's own electrons and holes, was searched.", "structures_and_vibrations": "B3LYP-D4 in PySCF, in a C-PCM continuum of water with SMD's radii (but at least 2 Å for metals), then converged the lowest candidates, followed each saddle downhill to both its ends by relaxations in short steps, and gave the vibrations, by differences of its forces. Its basis is def2-SVP on H to F, and def2-TZVP on heavier atoms without the main groups' f functions, with diffuse functions on N, chalcogens and halogens. Every structure, vibration and energy here is from DFT or beyond. ", "energies": "Final energies are single points by PySCF, in the def2-TZVPD basis with density fitting, in SMD's continuum of water at 25 °C, with SMD18's radii for Br and I and at least 2 Å for each metal. Elements past Kr have def2's scalar-relativistic core potentials, and there is no other relativity, no spin–orbit coupling and no counterpoise correction. The second continuum is C-PCM, with 1.2 times the van der Waals radii (1.32 Å for H, and at least 2.4 Å for metals) and no surface tensions. The values in a vacuum are on the same structures. There most ions with two or more negative charges don't bind their last electrons, which only the basis holds in. CCSD(T) is a composite estimate of its basis limit in a vacuum, with ωB97M-V's solvation energy added: Hartree–Fock in quadruple zeta, MP2's correlation extrapolated from triple and quadruple zeta (both by PySCF), and Psi4's DLPNO-CCSD(T) less its local MP2 in triple zeta, with its normal cut-offs, but for a tight one on pairs and looser ones on triples. The bases are jun-cc-pV(n+d)Z for H, B to F and Al to Cl, cc-pwCVnZ for the d block, and aug-cc-pwCVnZ less its highest diffuse shell for the heavier p block, with core potentials from Cu on. The d block's outer cores and the heavier p block's d shells are correlated, and other cores are frozen. On 14 small reactions of ours, the local approximation was 0.014 eV (0.6% of their mean size) from canonical CCSD(T) on average, and at most 0.04 eV (3%), and bound every complex a little too weakly.", "charges_and_bond_orders": "Charges, Wiberg's bond orders (both in intrinsic atomic orbitals) and frontier levels are ωB97M-V's in SMD. Atoms are numbered by their lines in that point's own structure, and angles are in degrees.", "free_energies": "A free energy adds to each method's energy the zero-point and thermal terms of a rigid rotor and harmonic oscillator, with Grimme's free-rotor entropy for soft modes, at 1 mol/L. Each state is the lowest arrangement that was found for it, with no symmetry number or entropy of conformers, so values are for one bond. Changes of conformer and of hydrogen bonds, the moves of protons away from an intermediate's centre or within the reactants' and products' complexes, and a metal's uptake of water are all taken to be fast.", "barriers_and_rates": "The barrier is the largest rise in free energy along the path, from the separate reactants, their complex, or any intermediate that is reached before that rise's top. B3LYP-D4, with estimated thermal terms, judges which minima off the path are so reached. But where such a minimum seemed deep enough to raise the barrier, and its way in lay within about 30 kJ/mol of that top, ωB97M-V at 25 °C settles it for all methods. Every method's barrier is along the path that is lowest by ωB97M-V, which needn't be its own lowest. Rates are Eyring's, with no tunnelling or recrossing. The continuum is that of pure water at 25 °C at every temperature, which is a rough stand-in for a hot or concentrated bath, and its own entropy is counted in the energy. Bringing molecules together costs a gas's entropy here, so a barrier from the separate reactants probably grows too fast with temperature, by roughly 15 kJ/mol in 100 K, and these rates give no reliable activation energy."}, "known_errors": "These calculations missed their check against measurements, in every method. On 31 measured rates of molecules in water, ωB97M-V's barriers are 13 kJ/mol (17%) off on average, which is over a hundredfold in rate. It orders 49 of 53 clearly different pairs of molecules' rates rightly, but its differences are about as far off as the measured ones are large. Against 19 etch rates of Si, Ge and their compounds, each taken as one site's barrier, it's 27 kJ/mol (30%) off, and orders only 16 of 21 clear pairs rightly, so it doesn't predict selectivities. Its 22 activation energies are 30 kJ/mol (51%) too low on average. No molecule tested an oxidation, fluoride's attack on Si, or any bond of Si or Ge but Si–O, and nothing tested HfO₂, ZrO₂, a low-k film or any III–V compound but AlN. For Si–N bonds, ωB97M-V's barriers are 38 kJ/mol (40%) too low on average against six etch rates of silicon nitride, and they wrongly make it faster than silica in dilute HF. In our own tests, three new searches in place of the one, with an earlier and less thorough way of following them up, moved 102 barriers by 4 kJ/mol (6%) on average, 13 of them by over 10, and by at most 26. Converging and vibrating the structures again in a triple-zeta basis on every atom moved 21 smaller cases' barriers by 1.2 kJ/mol (1.4%) on average, and by at most 4. The forces leave out the grid's response. Adding it, on a finer grid, moved 34 structures' free energies by 0.3 kJ/mol on average (0.4% of a typical barrier), and by at most 3.", "separate_reactants": {"about": "The zero of every level is the cluster alone at 1 mol/L, and the etchant together with its waters at 13.8 mol/L, which is pure water's 55.3 shared among such clusters, each in the continuum.", "cluster": {"centre": "Si2", "centre's_charge": 1.79, "centre's_neighbours": [{"atoms": "Si2–N10", "group": "NH(Si), which leaves", "length_ang": 1.742, "bond_order": 0.73, "charge": -1.21, "hydrogen_bonds_accepted": 0}, {"atoms": "Si2–O1", "group": "OH", "length_ang": 1.64, "bond_order": 0.78, "charge": -0.89, "hydrogen_bonds_accepted": 0, "angle_from_the_leaving_atom": 107}, {"atoms": "Si2–N3", "group": "NH(Si)", "length_ang": 1.741, "bond_order": 0.74, "charge": -1.21, "hydrogen_bonds_accepted": 0, "angle_from_the_leaving_atom": 109}, {"atoms": "Si2–N11", "group": "NH(Si)", "length_ang": 1.732, "bond_order": 0.76, "charge": -1.21, "hydrogen_bonds_accepted": 0, "angle_from_the_leaving_atom": 107}], "highest_filled_eV": -9.28, "lowest_empty_eV": 0.709}, "etchant_with_its_waters": {"molecules": "4 H₂O", "highest_filled_eV": -11.552}}, "mechanism": "direct: no adduct of the new group was found to lie on the path", "lowest_path_found": [{"point": "the reactants' complex", "molecules": "Si₄H₁₀N₆O + 4 H₂O", "free_energy_at_25_C_kJ_per_mol": {"ωB97M-V": 6.8, "PBE0-D3(BJ)": -3.1, "r²SCAN-D4": -2.4, "LC-ωPBE-D3(BJ)": 3.6, "ωB97M-V in C-PCM": 8.8}, "energy_without_thermal_terms_by_ωB97M-V_kJ_per_mol": -51.4, "centre": "Si2", "centre's_charge": 1.78, "centre's_neighbours": [{"atoms": "Si2–N10", "group": "NH(Si), which leaves", "length_ang": 1.753, "bond_order": 0.71, "charge": -1.18, "hydrogen_bonds_accepted": 1}, {"atoms": "Si2–O1", "group": "OH", "length_ang": 1.622, "bond_order": 0.84, "charge": -0.91, "hydrogen_bonds_accepted": 0, "angle_from_the_leaving_atom": 112}, {"atoms": "Si2–N3", "group": "NH(Si)", "length_ang": 1.748, "bond_order": 0.72, "charge": -1.18, "hydrogen_bonds_accepted": 1, "angle_from_the_leaving_atom": 105}, {"atoms": "Si2–N11", "group": "NH(Si)", "length_ang": 1.734, "bond_order": 0.76, "charge": -1.19, "hydrogen_bonds_accepted": 0, "angle_from_the_leaving_atom": 109}]}, {"point": "saddle 1", "what": "Between the two ends of its descents, Si2–O14 forms and Si2–N10 breaks.", "unstable_mode_per_cm": "80i", "that_mode_mostly_changes": ["Si2–N10"], "free_energy_at_25_C_kJ_per_mol": {"ωB97M-V": 57.5, "PBE0-D3(BJ)": 52.9, "r²SCAN-D4": 46.2, "LC-ωPBE-D3(BJ)": 55.2, "ωB97M-V in C-PCM": 65.4}, "energy_without_thermal_terms_by_ωB97M-V_kJ_per_mol": -1.2, "centre": "Si2", "centre's_charge": 1.73, "centre's_neighbours": [{"atoms": "Si2–N10", "group": "NH₂(Si), which leaves", "length_ang": 2.23, "bond_order": 0.28, "charge": -0.97, "hydrogen_bonds_accepted": 0}, {"atoms": "Si2–O1", "group": "O", "length_ang": 1.58, "bond_order": 1.03, "charge": -1.12, "hydrogen_bonds_accepted": 1, "angle_from_the_leaving_atom": 90}, {"atoms": "Si2–N3", "group": "NH(Si)", "length_ang": 1.755, "bond_order": 0.71, "charge": -1.21, "hydrogen_bonds_accepted": 0, "angle_from_the_leaving_atom": 88}, {"atoms": "Si2–N11", "group": "NH(Si)", "length_ang": 1.75, "bond_order": 0.72, "charge": -1.2, "hydrogen_bonds_accepted": 0, "angle_from_the_leaving_atom": 88}, {"atoms": "Si2–O14", "group": "OH₂", "length_ang": 1.967, "bond_order": 0.36, "charge": -0.72, "hydrogen_bonds_accepted": 0, "angle_from_the_leaving_atom": 176}]}, {"point": "the products' complex", "molecules": "Si₄H₁₂N₆O₂ + 3 H₂O", "free_energy_at_25_C_kJ_per_mol": {"ωB97M-V": -83.5, "PBE0-D3(BJ)": -92.6, "r²SCAN-D4": -99.1, "LC-ωPBE-D3(BJ)": -86.6, "ωB97M-V in C-PCM": -80.6}, "energy_without_thermal_terms_by_ωB97M-V_kJ_per_mol": -139.3, "centre": "Si2", "centre's_charge": 1.83, "centre's_neighbours": [{"atoms": "Si2–N10", "group": "NH₂(Si), which leaves", "length_ang": 3.775, "bond_order": 0, "charge": -1.02, "hydrogen_bonds_accepted": 1}, {"atoms": "Si2–O1", "group": "OH", "length_ang": 1.644, "bond_order": 0.76, "charge": -0.94, "hydrogen_bonds_accepted": 0}, {"atoms": "Si2–N3", "group": "NH(Si)", "length_ang": 1.741, "bond_order": 0.72, "charge": -1.19, "hydrogen_bonds_accepted": 1}, {"atoms": "Si2–N11", "group": "NH(Si)", "length_ang": 1.723, "bond_order": 0.75, "charge": -1.21, "hydrogen_bonds_accepted": 0}, {"atoms": "Si2–O12", "group": "OH", "length_ang": 1.632, "bond_order": 0.79, "charge": -0.93, "hydrogen_bonds_accepted": 0}]}], "barrier": {"at_25_C_kJ_per_mol": {"ωB97M-V": 57.5, "PBE0-D3(BJ)": 56.0, "r²SCAN-D4": 48.6, "LC-ωPBE-D3(BJ)": 55.2, "ωB97M-V in C-PCM": 65.4}, "range_over_the_methods_kJ_per_mol": 16.8, "that_range_as_percent_of_ωB97M-V's_barrier": 29, "by_ωB97M-V_it_runs": "from the separate reactants to saddle 1", "its_parts_by_ωB97M-V_kJ_per_mol": {"energy_in_a_vacuum": 20.2, "the_continuum": -21.4, "zero_point_energy": 11.5, "thermal_enthalpy": -2.1, "minus_T_times_entropy": 49.3}, "the_same_rise_by_the_structures'_B3LYP-D4_kJ_per_mol": 44.4}, "rates": [{"celsius": 25, "barrier_by_ωB97M-V_kJ_per_mol": 57.5, "log10_of_the_rate_per_second_in_pure_water": {"ωB97M-V": 2.7, "PBE0-D3(BJ)": 3.0, "r²SCAN-D4": 4.3, "LC-ωPBE-D3(BJ)": 3.1, "ωB97M-V in C-PCM": 1.3}}, {"celsius": 80, "barrier_by_ωB97M-V_kJ_per_mol": 67.2, "log10_of_the_rate_per_second_in_pure_water": {"ωB97M-V": 2.9, "PBE0-D3(BJ)": 3.6, "r²SCAN-D4": 4.6, "LC-ωPBE-D3(BJ)": 3.3, "ωB97M-V in C-PCM": 1.8}}, {"celsius": 160, "barrier_by_ωB97M-V_kJ_per_mol": 81.5, "log10_of_the_rate_per_second_in_pure_water": {"ωB97M-V": 3.1, "PBE0-D3(BJ)": 3.7, "r²SCAN-D4": 4.5, "LC-ωPBE-D3(BJ)": 3.4, "ωB97M-V in C-PCM": 2.2}}], "net_reaction": {"about": "That bond's reaction with the neutral reagent, between separate molecules in the continuum with no explicit water, each at 1 mol/L but for water, which is pure. Against eight measured equilibria, ωB97M-V's net reactions are 28 kJ/mol (109%) too favourable for the four in which HF replaces a borate's OH, and 6 (47%) off on average for the rest.", "smiles": "O + O[Si]12N[SiH]3N[SiH](N[SiH](N3)N1)N2 >> N[SiH]1N[SiH]2N[SiH](N1)N[Si](O)(O)N2", "free_energy_at_25_C_kJ_per_mol": {"ωB97M-V": -84.5, "PBE0-D3(BJ)": -87.7, "r²SCAN-D4": -95.3, "LC-ωPBE-D3(BJ)": -83.0, "CCSD(T)": -85.6, "ωB97M-V in C-PCM": -86.7}, "energy_without_thermal_terms_by_ωB97M-V_kJ_per_mol": -116.7}, "starts_in_the_search": 10560, "series": ["SiR with three bridges to the cage Si₄(NH)₆, in which what changes is the group R on the centre", "Si(OH)–NH at a corner of the cage Si₄(NH)₆, whose other corners bear H with each etchant"], "structures_ang": {"the separate cluster": ["O -0.471 0.490 3.130", "Si -0.178 0.280 1.530", "N -0.649 1.654 0.571", "Si -0.497 1.411 -1.148", "N 1.178 1.017 -1.428", "Si 1.766 -0.372 -0.566", "N 0.740 -1.706 -1.033", "Si -0.952 -1.467 -0.688", "N -1.400 -0.021 -1.558", "N -1.098 -1.107 1.015", "N 1.479 -0.026 1.129", "H -0.123 1.284 3.564", "H -1.540 2.064 0.862", "H -0.935 2.589 -1.921", "H 1.811 1.819 -1.364", "H 3.190 -0.665 -0.810", "H 1.114 -2.621 -0.771", "H -1.772 -2.630 -1.077", "H -1.519 -0.163 -2.565", "H -2.061 -1.134 1.363", "H 1.919 -0.696 1.766"], "the reactants' complex": ["O -1.713 0.836 1.606", "Si -1.173 -0.217 0.498", "N -0.582 0.509 -0.978", "Si -0.051 -0.626 -2.214", "N -1.422 -1.644 -2.521", "Si -2.023 -2.506 -1.124", "N -0.687 -3.393 -0.416", "Si 0.707 -2.431 -0.018", "N 1.192 -1.575 -1.456", "N 0.165 -1.183 1.091", "N -2.464 -1.270 0.019", "O 0.142 2.281 2.847", "O 2.202 0.705 1.767", "O 1.572 2.261 -0.494", "O 0.419 4.288 0.952", "H -1.042 1.397 2.100", "H -1.273 1.174 -1.344", "H 0.430 0.069 -3.421", "H -1.362 -2.212 -3.370", "H -3.132 -3.412 -1.473", "H -0.474 -4.285 -0.871", "H 1.803 -3.234 0.553", "H 2.106 -1.118 -1.397", "H -0.031 -1.546 2.030", "H -3.044 -1.615 0.788", "H 0.935 1.744 2.609", "H 0.220 3.079 2.273", "H 1.563 -0.014 1.531", "H 2.208 1.266 0.963", "H 2.033 2.403 -1.334", "H 0.818 1.641 -0.699", "H 1.074 4.974 1.151", "H 0.883 3.653 0.353"], "saddle 1": ["O 2.279 -0.716 0.674", "Si 0.896 -0.309 0.027", "N -0.363 0.525 0.921", "Si -2.035 0.305 0.565", "N -2.176 0.259 -1.188", "Si -1.259 -1.002 -2.001", "N -1.839 -2.492 -1.311", "Si -1.712 -2.592 0.405", "N -2.566 -1.265 1.098", "N 0.003 -2.225 0.737", "N 0.396 -0.757 -1.589", "O 3.392 0.672 2.524", "O 2.766 2.886 1.142", "O 1.573 1.390 -0.698", "O -0.596 2.569 -1.782", "H 3.582 3.312 0.839", "H -0.117 1.487 1.160", "H -2.853 1.381 1.153", "H -3.154 0.283 -1.496", "H -1.456 -0.970 -3.461", "H -1.615 -3.348 -1.824", "H -2.137 -3.898 0.942", "H -2.796 -1.354 2.090", "H 2.037 1.987 -0.038", "H 0.944 -0.298 -2.318", "H 2.884 0.552 3.339", "H 2.927 0.090 1.818", "H 0.652 -2.903 0.331", "H 3.059 2.145 1.742", "H 0.843 1.920 -1.125", "H 0.222 -2.181 1.737", "H -0.543 2.728 -2.736", "H -1.238 1.819 -1.675"], "the products' complex": ["O -1.804 1.707 1.356", "Si -0.994 1.347 -0.029", "N -1.288 -0.297 -0.521", "Si -0.388 -1.674 0.052", "N 1.281 -1.221 -0.175", "Si 1.760 0.197 0.729", "N 1.512 -0.224 2.393", "Si 0.133 -1.051 3.022", "N -0.563 -1.985 1.745", "N -1.042 0.137 3.546", "N 0.718 1.445 0.143", "O -1.590 2.449 -1.075", "O 1.983 -0.894 -2.891", "O -0.667 -0.320 -3.406", "O -0.769 2.374 -3.640", "H -1.552 1.160 2.156", "H -2.291 -0.498 -0.585", "H -0.785 -2.872 -0.709", "H 1.894 -2.012 0.053", "H 3.168 0.580 0.527", "H 2.037 0.321 3.080", "H 0.523 -1.933 4.148", "H -1.348 -2.578 2.021", "H -1.920 -0.249 3.903", "H 1.068 2.393 0.296", "H -0.699 0.805 4.242", "H -1.256 2.460 -2.010", "H 1.759 -1.025 -1.930", "H 2.318 -1.753 -3.189", "H 0.289 -0.561 -3.362", "H -0.942 -0.332 -2.460", "H 0.128 2.719 -3.765", "H -0.675 1.384 -3.665"]}, "run_times": ["search by a learned potential (OrbMol-v2) plus a model of solvation (33 atoms): 799 s on 32 vCPUs (AMD EPYC).", "convergence of saddles, with the descents to their ends, by B3LYP-D4 in C-PCM water, in PySCF (33 atoms): 1,289 s on 16 vCPUs (Intel Xeon).", "relaxation of the lowest candidates by B3LYP-D4 in C-PCM water, in PySCF, 2 runs (33 atoms): 579 to 761 s each on 16 vCPUs (AMD EPYC, Intel Xeon).", "vibrations by B3LYP-D4 in C-PCM water, in PySCF, 3 runs (33 atoms): 1,261 to 1,550 s each on 32 vCPUs (AMD EPYC).", "search by a learned potential (OrbMol-v2) plus a model of solvation, 3 runs (12 to 24 atoms): 135 to 306 s each on 16 vCPUs (AMD EPYC).", "relaxation of the lowest candidates by B3LYP-D4 in C-PCM water, in PySCF, 2 runs (21 to 24 atoms): 294 to 392 s each on 8 vCPUs (AMD EPYC, Intel Xeon).", "vibrations by B3LYP-D4 in C-PCM water, in PySCF, 2 runs (21 to 24 atoms): 595 to 864 s each on 16 vCPUs (AMD EPYC, Intel Xeon).", "relaxation of the lowest candidates by B3LYP-D4 in C-PCM water, in PySCF, 2 runs (3 to 12 atoms): 17 to 133 s each on 4 vCPUs (AMD EPYC).", "vibrations by B3LYP-D4 in C-PCM water, in PySCF, 2 runs (3 to 12 atoms): 7 to 235 s each on 4 vCPUs (AMD EPYC, Intel Xeon).", "search by a learned potential (OrbMol-v2) plus a model of solvation (3 atoms): 10 s on 4 vCPUs (AMD EPYC).", "def2-TZVPD single points in PySCF, in four functionals in SMD water, and in ωB97M-V also in C-PCM and a vacuum, 3 runs (33 atoms): 1,071 to 1,268 s each on 8 vCPUs (AMD EPYC).", "def2-TZVPD single points in PySCF, in four functionals in SMD water, and in ωB97M-V also in C-PCM and a vacuum, 4 runs (3 to 24 atoms): 18 to 1,013 s each on 4 vCPUs (AMD EPYC)."]}